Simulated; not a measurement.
{"series": "Loss of Cl from MOCl3 as a radical, in the gas", "what_changes": "the central atom, M", "about": "These values are gathered from the members' own records, and the series may have further members that aren't given here. A pair of members is compared in the methods that have both. The methods disagree on it if two put it in opposite orders, each by more than any stated margin, and it's otherwise too close to tell if one is within that margin. Signs are counted likewise. A percentage is null where the mean size is within the margin. Agreement between methods doesn't show that they're right.", "quantities": [{"quantity": "the reaction's enthalpy at 298 K, in kJ/mol", "methods_and_checks": [{"for": ["VOCl3", "NbOCl3", "TaOCl3", "MoOCl3"], "about": "Single points, in Gaussian bases, on PBE0-D3(BJ) structures, with shared vibrational and spin–orbit terms. CCSD(T) is in a triple-zeta basis, with MP2's correction to quadruple zeta. A member may never have been made. The check that follows covers only the members that are marked as within it. On 30 measured transition metals' bond enthalpies (nearly all to F, Cl or methyl, and none of them to Zr or Hf), ωB97M-V is off by a mean of 18 kJ/mol (4.8%), and passes the marks that were set beforehand."}, {"for": ["POCl3"], "about": "Single points, in Gaussian bases, on PBE0-D3(BJ) structures, with shared vibrational and spin–orbit terms. CCSD(T) is in a triple-zeta basis, with MP2's correction to quadruple zeta. A member may never have been made. The check that follows covers only the members that are marked as within it. On 36 measured main-group bond enthalpies (nearly all to H, halogens or alkyls, and none of them to Ga or In), ωB97M-V is off by a mean of 10 kJ/mol (3.1%), and passes the marks that were set beforehand."}], "members": [{"member": "VOCl3", "note": "It's within the check.", "ωB97M-V": 294.8, "PBE0-D3(BJ)": 313.5, "r²SCAN-D4": 357.8, "ωB97M(2)": 349.0, "CCSD(T)": 318.8}, {"member": "NbOCl3", "ωB97M-V": 429.8, "PBE0-D3(BJ)": 436.4, "r²SCAN-D4": 450.0, "ωB97M(2)": 435.3, "CCSD(T)": 428.3}, {"member": "TaOCl3", "note": "It's within the check.", "ωB97M-V": 466.8, "PBE0-D3(BJ)": 468.7, "r²SCAN-D4": 477.0, "ωB97M(2)": 470.1, "CCSD(T)": 464.7}, {"member": "MoOCl3", "note": "It's within the check.", "ωB97M-V": 314.5, "PBE0-D3(BJ)": 325.8, "r²SCAN-D4": 348.4, "ωB97M(2)": 325.2, "CCSD(T)": 312.8}, {"member": "POCl3", "note": "It's within the check.", "ωB97M-V": 363.1, "PBE0-D3(BJ)": 354.2, "r²SCAN-D4": 348.4, "ωB97M(2)": 360.8, "CCSD(T)": 354.9}], "agreement": {"margin": 4.0, "all methods": {"on_each_member's_sign": {"agree": 5, "disagree": 0}, "on_each_pair's_order": {"agree": 7, "disagree": 2, "too_close_to_tell": 1}}, "PBE0-D3(BJ) against ωB97M-V": {"on_each_member's_sign": {"agree": 5, "disagree": 0}, "on_each_pair's_order": {"agree": 10, "disagree": 0}, "mean_difference": 5.92, "mean_absolute_difference_as_percent_of_the_mean_size": 2.5, "mean_absolute_difference_in_changes_between_members_as_percent_of_their_mean_size": 14.1}, "r²SCAN-D4 against ωB97M-V": {"on_each_member's_sign": {"agree": 5, "disagree": 0}, "on_each_pair's_order": {"agree": 7, "disagree": 2, "too_close_to_tell": 1}, "mean_difference": 22.5, "mean_absolute_difference_as_percent_of_the_mean_size": 7.6, "mean_absolute_difference_in_changes_between_members_as_percent_of_their_mean_size": 39.0}, "ωB97M(2) against ωB97M-V": {"on_each_member's_sign": {"agree": 5, "disagree": 0}, "on_each_pair's_order": {"agree": 9, "disagree": 1}, "mean_difference": 14.3, "mean_absolute_difference_as_percent_of_the_mean_size": 4.1, "mean_absolute_difference_in_changes_between_members_as_percent_of_their_mean_size": 26.2}, "CCSD(T) against ωB97M-V": {"on_each_member's_sign": {"agree": 5, "disagree": 0}, "on_each_pair's_order": {"agree": 9, "disagree": 1}, "mean_difference": 2.1, "mean_absolute_difference_as_percent_of_the_mean_size": 2.0, "mean_absolute_difference_in_changes_between_members_as_percent_of_their_mean_size": 14.2}}}, {"quantity": "the length of the bond that breaks, in Å", "methods_and_checks": ["Relaxed in PBE0-D3(BJ), in the DFT code. On 33 measured gas-phase bond lengths, PBE0-D3(BJ) is off by a mean of 0.009 Å (0.5%), and passes the marks that were set beforehand."], "members": [{"member": "VOCl3", "PBE0-D3(BJ)": 2.128}, {"member": "NbOCl3", "PBE0-D3(BJ)": 2.276}, {"member": "TaOCl3", "PBE0-D3(BJ)": 2.271}, {"member": "MoOCl3", "PBE0-D3(BJ)": 2.248}, {"member": "POCl3", "PBE0-D3(BJ)": 1.998}]}]}